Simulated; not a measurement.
{"formula": "FeCo7", "space_group": "P4/mmm", "property": "relaxed structure and formation energy", "method": {"name": "r²SCAN", "program": "dft", "known_error": "On magnetic metals in our tests, it missed measured formation enthalpies by 0.08 eV per atom and volumes by 2% on average. Its competing phases and elements may have used any of our builds. Put on one zero, their energies agreed within 0.13 meV per atom in nine of ten, but about one magnetic run in fifty ended in another state."}, "notes": ["A learned potential took the relaxation's first steps, and DFT finished it. No distortion of lower symmetry was looked for, except any that an order of spins or orbitals brings, so the crystal may be unstable against one.", "The hull is built from a list of measured and predicted phases of these elements, in the same method. Most of those were relaxed by a learned potential and then loosely by DFT, which in a few left the potential's cell as it was.", "In our tests the cohesive energies of 22 transition metals missed by 0.4 eV per atom on average, and a compound carries its elements' errors in proportion.", "The states at the Fermi level are averaged over about 0.1 eV.", "A label such as Co1 counts that element's sites, in the structure's order.", "The formation energy is relative to ferromagnetic bcc Fe and ferromagnetic fcc Co (lower in r²SCAN than its usual form).", "r²SCAN puts the magnetic metals Cr, Fe and Co too low in energy beside many of their compounds, so one that has been made can seem unstable, most of all where that element is among its competing phases. In our tests, the formation energies of CoSb, Co₂P, Zr₂Co, HfCo₂, FeGe, FeSi and Cr₃Si lay about 0.1 to 0.2 eV per atom above measured ones, but those of Pt's alloys with Cr or Fe (CrPt₃, FePt, FePt₃ and Fe₃Pt) lay about as far below.", "r²SCAN can give a metal moments that are too large, or that the real one lacks, and can choose the wrong order."], "structure": {"cell": {"a": 2.805, "c": 11.254}, "sites": [["Fe", "1a", 0, 0, 0], ["Co", "1b", 0, 0, 0.5], ["Co", "2g", 0, 0, 0.2531], ["Co", "2h", 0.5, 0.5, 0.1261], ["Co", "2h", 0.5, 0.5, 0.3756]], "relaxed_in": "r²SCAN", "before_relaxation": {"source": "a calculated one from the Alexandria database", "space_group": "P4/mmm", "cell": {"a": 2.817, "c": 11.293}, "sites": [["Fe", "1a", 0, 0, 0], ["Co", "1b", 0, 0, 0.5], ["Co", "2g", 0, 0, 0.2534], ["Co", "2h", 0.5, 0.5, 0.1249], ["Co", "2h", 0.5, 0.5, 0.3763]]}}, "values": {"formation_energy_eV_per_atom": -0.054, "energy_above_hull_meV_per_atom": 1, "cohesive_energy_eV_per_atom": 4.77, "band_gap_eV": 0.0, "states_at_fermi_level_per_eV_per_atom": 0.85, "unenhanced_sommerfeld_coefficient_mJ_per_K2_per_mol_of_atoms": 2.0, "density_g_per_cm3": 8.78, "volume_Å3_per_atom": 11.07, "magnetic_order": "ferromagnetic", "kind_of_order_is_decided_in_this_method": true, "net_moment_μB_per_formula_unit": 16.22, "dimensions_of_bonding": 3, "is_polar": false, "nearest_neighbours_Å": {"Co–Co": 2.42, "Fe–Co": 2.44}, "neighbours": {"Fe": "10 Co (8 at 2.44 and 2 at 2.85 Å) and 4 Fe at 2.81 Å", "Co1": "14 Co (8 at 2.43, 2 at 2.78 and 4 at 2.81 Å)", "Co2": "13 Co (8 at 2.42 to 2.45 and 5 at 2.78 to 2.81 Å) and 1 Fe at 2.85 Å", "Co3": "4 Fe at 2.44 Å and 10 Co (4 at 2.45, 5 at 2.81 and 1 at 2.84 Å)", "Co4": "14 Co (8 at 2.42 to 2.43 and 6 at 2.80 to 2.81 Å)"}, "lowest_mixture_of_other_formulas": [{"formula": "Co", "share_of_atoms": 0.708}, {"formula": "Fe3Co4", "space_group": "I4/mmm", "share_of_atoms": 0.292, "formation_energy_eV_per_atom": -0.189, "structure_is_from": "Alexandria"}], "energy_above_that_mixture_meV_per_atom": 1}, "notes_on_the_results": {"notes": ["Another structure of this formula, one from Alexandria in space group Fm-3m, lies 42 meV per atom above the crystal."]}, "run_times": {"relaxation_and_ground_state": ["The learned potential PET-OMat, first guess at the structure, which DFT may not use (8 atoms): 11 s on 4 vCPUs (Intel Xeon).", "r²SCAN single point, 22 runs: from 6 s (8 atoms, 128 k-points, spin-polarised) to 35 s (16 atoms, 242 k-points, spin-polarised, light settings) on 4 vCPUs, summing to 5.0 min.", "r²SCAN single point, 23 runs (16 atoms, spin-polarised): from 5 s (256 k-points, light settings) to 38 s (676 k-points) on 16 vCPUs, summing to 5.8 min.", "r²SCAN relaxation, 4 runs (spin-polarised): from 7 s (8 atoms, 486 k-points, 7 steps) to 24 s (8 atoms, 972 k-points, 6 steps) on 16 vCPUs, summing to 70 s.", "r²SCAN single point with band energies (8 atoms, 972 k-points, bands at 241 k-points, spin-polarised): 10 s on 16 vCPUs (AMD EPYC).", "Together these used 2.3 vCPU-hours."]}}